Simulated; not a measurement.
{"formula": "TiRuRhZn", "space_group": "P4mm", "property": "electric field gradients and quadrupole couplings", "method": {"name": "r²SCAN", "program": "dft", "known_error": "In our tests on 74 crystals, 83 quadrupole couplings of various elements lay typically 10% from the measured ones, and within 25% four times in five, though small ones can be far off."}, "notes": ["The gradients are for atoms at rest. Vzz is the tensor's principal value of largest size. A coupling is the size of eQVzz/h, for the isotope's tabulated quadrupole moment Q (Stone, IAEA, INDC(NDS)-0833, 2021)."], "caution": "Some of these results are doubtful; see the notes after them.", "structure": {"cell": {"a": 3.057, "c": 5.944}, "sites": [["Ti", "1a", 0, 0, 0], ["Ru", "1b", 0.5, 0.5, 0.2405], ["Rh", "1b", 0.5, 0.5, 0.7379], ["Zn", "1a", 0, 0, 0.4912]], "relaxed_in": "r²SCAN", "starting_structure": "a calculated one from the Alexandria database"}, "values": {"sites": {"Ti": {"Vzz_1e21_V_per_m2": 1.03, "asymmetry": 0.0, "isotope": "49Ti", "quadrupole_coupling_size_MHz": 6.13, "highest_NQR_line_MHz": 1.31}, "Ru": {"Vzz_1e21_V_per_m2": null}, "Rh": {"Vzz_1e21_V_per_m2": -4.88, "asymmetry": 0.0}, "Zn": {"Vzz_1e21_V_per_m2": -0.42, "asymmetry": 0.0, "Vzz_axis": "along c (towards a neighbouring Ti)", "isotope": "67Zn", "quadrupole_coupling_size_MHz": 1.23, "highest_NQR_line_MHz": 0.37}}}, "ground_state": {"method": "r²SCAN", "program": "dft", "energy_above_hull_meV_per_atom": 35, "magnetic_order": "none"}, "notes_on_the_results": {"notes": ["In 10²¹ V/m², Vzz comes out as +0.04 (asymmetry 0.00) at Ru. That isn't given as a value, since it changes much with the k-points.", "At Ti and Rh, a coarser mesh of k-points may change the gradient by up to a quarter, or by 0.04 × 10²¹ V/m² where it is small."]}, "run_times": {"this_property": ["r²SCAN single point with electric field gradients (4 atoms, 17,576 k-points): 29 s on 16 vCPUs (AMD EPYC).", "r²SCAN single point with electric field gradients (4 atoms, 7,056 k-points): 38 s on 4 vCPUs (AMD EPYC).", "Together these used 10 vCPU-minutes."]}}